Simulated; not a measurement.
{"material": "amorphous La₀.₉Ba₀.₁O₁.₄₅ on 4H-SiC", "family": "amorphous insulators on GaN and silicon carbide", "design": {"channel": "4H-SiC", "host": "La", "guest": "Ba", "share": 0.1, "nitrogen": 0}, "what": "one cell of amorphous La₀.₉Ba₀.₁O₁.₄₅", "formula": "Ba4La34O55", "method": "Quenched from the melt with the learned potential PET-MAD, which also gave the vibrations, and relaxed with its cell in r²SCAN (our DFT code). The gap with vibrations is from one snapshot, so its difference from the gap at rest is noisy. A gap is at Γ. It passes over one filled level for every 20 anions, and up to as many empty ones that are spread over fewer than ten atoms. The optical permittivity is from r²SCAN in VASP.", "check_against_measurements": {"summary": "Barriers for holes were compared with 18 photoemission values from three groups, mostly of simple oxides on GaN. A change of insulator within one group's values was 0.63 eV off, against 1.03 eV for predicting no change, but among the metal oxides alone it was hardly better than predicting no change. Barriers for electrons failed the same check (1.6 eV off, no better than no change), and oxynitrides, the interface's own dipole and the other properties are unchecked.", "properties": {"barrier for holes": {"bar": "missed, with an error in a change of 0.63 eV, where 0.5 was allowed and predicting no change gives 1.03", "least_change_taken_as_resolved": "0.65 eV"}}, "failed": {"barrier for electrons": "an error in a change of 1.63 eV, against a bar of 0.50 and 1.60 for predicting no change"}}, "known_limit": "Against 12 measured cases on GaN and SiC, ten of this method's conduction edges were within about 0.8 eV, as often high as low. MgO's was about 3 eV too low, and that of an oxide of Al and Ti 1.5 eV too high. So a change in the barrier for electrons between insulators was no better than predicting none.", "caveats": ["By our own rule, a cell is partly crystallised if its cations' strongest Bragg peak is over half a perfect crystal's. Glassy ones have 0.15 to 0.4 of it, and some lie between.", "The hybrid's gaps of these glasses can miss those of real films by about 2 eV either way. Silica's is 9.9 eV against a measured 8.9 (Afanas'ev and Stesmans, 2000), and MgO's barriers on GaN are 2.3 eV for holes and 0.1 for electrons, against a measured 1.2 and 2.8 (Supardan and colleagues, 2019)."], "quench_ps": 13.8, "partly_crystallised": false, "density_g_cm3": 5.785, "optical_permittivity_zz": 4.05, "gap_ev": {"r2scan": 3.716, "hse06": 4.681, "dielectric_dependent_pbe0": 5.387, "dielectric_dependent_pbe0_with_vibrations": 5.15}, "cations": {"Ba": {"anions_around": 5.5, "median_bond_angstrom": 2.73}, "La": {"anions_around": 5.882, "median_bond_angstrom": 2.425}}, "largest_force_left_ev_angstrom": 0.13, "structure_from_learned_potential": {"lattice_angstrom": [[12.048, 0.0, 0.0], [0.0, 12.048, 0.0], [0.0, 0.0, 12.048]], "sites_fractional": [["O", 0.3929, 0.2437, 0.333], ["La", 0.9166, 0.5403, 0.1887], ["O", 0.2196, 0.6087, 0.8129], ["La", 0.01, 0.3277, 0.4107], ["O", 0.2917, 0.3863, 0.0753], ["O", 0.91, 0.3373, 0.2372], ["O", 0.2305, 0.3369, 0.8463], ["La", 0.3128, 0.3861, 0.4531], ["La", 0.4185, 0.7831, 0.042], ["La", 0.4542, 0.341, 0.1748], ["O", 0.6777, 0.915, 0.0963], ["O", 0.2861, 0.041, 0.4127], ["La", 0.8288, 0.8461, 0.9881], ["Ba", 0.5702, 0.3453, 0.6651], ["O", 0.6292, 0.1894, 0.8615], ["O", 0.2907, 0.6373, 0.0608], ["O", 0.4888, 0.6454, 0.9236], ["La", 0.8893, 0.8592, 0.6848], ["O", 0.9622, 0.75, 0.8664], ["La", 0.1564, 0.4598, 0.7043], ["La", 0.5398, 0.5804, 0.3406], ["O", 0.093, 0.8442, 0.4341], ["O", 0.0063, 0.4228, 0.8159], ["O", 0.7316, 0.678, 0.922], ["O", 0.6117, 0.6593, 0.6402], ["La", 0.3601, 0.4899, 0.9117], ["O", 0.4304, 0.7042, 0.4448], ["O", 0.6358, 0.1642, 0.3528], ["La", 0.7413, 0.2936, 0.9813], ["O", 0.1904, 0.9437, 0.1871], ["La", 0.0109, 0.8575, 0.2462], ["La", 0.2277, 0.1546, 0.2598], ["La", 0.1291, 0.6903, 0.9507], ["O", 0.5232, 0.3897, 0.9809], ["O", 0.05, 0.1383, 0.3439], ["O", 0.8438, 0.2567, 0.4834], ["La", 0.869, 0.5588, 0.8411], ["La", 0.925, 0.1438, 0.1672], ["O", 0.9149, 0.5151, 0.4044], ["Ba", 0.905, 0.2595, 0.6993], ["O", 0.8474, 0.9618, 0.3045], ["O", 0.2454, 0.8454, 0.9417], ["Ba", 0.3086, 0.8484, 0.343], ["O", 0.5528, 0.937, 0.3468], ["O", 0.2679, 0.0978, 0.8941], ["La", 0.6003, 0.0644, 0.1872], ["O", 0.4841, 0.8715, 0.6699], ["O", 0.2022, 0.0199, 0.6667], ["O", 0.7743, 0.4421, 0.7176], ["La", 0.1468, 0.0051, 0.0096], ["O", 0.625, 0.4419, 0.4637], ["O", 0.0636, 0.5179, 0.0614], ["O", 0.3793, 0.4534, 0.7089], ["O", 0.8628, 0.7334, 0.1616], ["La", 0.4333, 0.1968, 0.9266], ["O", 0.9139, 0.6737, 0.618], ["La", 0.1026, 0.0254, 0.5058], ["O", 0.9177, 0.2264, 0.9714], ["O", 0.809, 0.4792, 0.0155], ["O", 0.1113, 0.1748, 0.1029], ["O", 0.4368, 0.1039, 0.7534], ["La", 0.3356, 0.9353, 0.7844], ["La", 0.5805, 0.8182, 0.5123], ["O", 0.6222, 0.4456, 0.2084], ["La", 0.7605, 0.5614, 0.5503], ["O", 0.7325, 0.1981, 0.1433], ["La", 0.6193, 0.0344, 0.7444], ["La", 0.4715, 0.1183, 0.4588], ["O", 0.1175, 0.2921, 0.5921], ["La", 0.7104, 0.8148, 0.2563], ["O", 0.1932, 0.5456, 0.5268], ["La", 0.0442, 0.6506, 0.4658], ["La", 0.0883, 0.3335, 0.9828], ["O", 0.5584, 0.695, 0.1708], ["O", 0.7544, 0.8979, 0.8158], ["La", 0.726, 0.3286, 0.3321], ["O", 0.0733, 0.6567, 0.2673], ["O", 0.735, 0.9105, 0.5838], ["O", 0.179, 0.3533, 0.3195], ["O", 0.4458, 0.1484, 0.1068], ["O", 0.38, 0.4817, 0.2955], ["La", 0.2628, 0.1979, 0.7038], ["O", 0.4874, 0.8895, 0.9041], ["O", 0.6319, 0.1361, 0.5885], ["O", 0.9339, 0.0358, 0.606], ["La", 0.2151, 0.5226, 0.1982], ["La", 0.7827, 0.0669, 0.4723], ["Ba", 0.3732, 0.6456, 0.638], ["O", 0.3886, 0.2532, 0.5658], ["La", 0.63, 0.5619, 0.0433], ["O", 0.9692, 0.9569, 0.0776], ["O", 0.6938, 0.6889, 0.4055], ["La", 0.6012, 0.757, 0.8051]]}, "structure_after_r2scan": {"lattice_angstrom": [[11.857, 0.307, -0.008], [0.307, 12.014, 0.1], [-0.008, 0.1, 12.404]], "sites_fractional": [["O", 0.4369, 0.2572, 0.3147], ["La", 0.903, 0.5195, 0.2003], ["O", 0.2018, 0.6037, 0.7994], ["La", 0.0109, 0.3132, 0.4211], ["O", 0.2822, 0.3489, 0.0821], ["O", 0.8881, 0.3163, 0.2547], ["O", 0.2543, 0.3511, 0.8208], ["La", 0.3332, 0.4048, 0.4345], ["La", 0.3895, 0.7766, 0.0498], ["La", 0.4798, 0.368, 0.1568], ["O", 0.7039, 0.9578, 0.1201], ["O", 0.3067, 0.0545, 0.3854], ["La", 0.8164, 0.8612, 0.9851], ["Ba", 0.569, 0.3561, 0.6737], ["O", 0.6957, 0.215, 0.8124], ["O", 0.2689, 0.6204, 0.0354], ["O", 0.495, 0.6286, 0.969], ["La", 0.8708, 0.8371, 0.6896], ["O", 0.9424, 0.7388, 0.8562], ["La", 0.1122, 0.4711, 0.6987], ["La", 0.5441, 0.5976, 0.345], ["O", 0.1362, 0.8178, 0.4143], ["O", 0.9862, 0.4087, 0.8258], ["O", 0.7201, 0.7054, 0.9207], ["O", 0.7206, 0.701, 0.6684], ["La", 0.3645, 0.5035, 0.8926], ["O", 0.4405, 0.708, 0.4643], ["O", 0.666, 0.1389, 0.3504], ["La", 0.7216, 0.2978, 0.9771], ["O", 0.2203, 0.8699, 0.1593], ["La", 0.0397, 0.8307, 0.237], ["La", 0.2472, 0.1817, 0.2487], ["La", 0.1156, 0.6977, 0.9328], ["O", 0.503, 0.3562, 0.9624], ["O", 0.057, 0.1353, 0.3469], ["O", 0.8426, 0.2498, 0.4893], ["La", 0.8421, 0.5625, 0.8316], ["La", 0.9265, 0.1369, 0.1852], ["O", 0.9194, 0.5041, 0.3995], ["Ba", 0.8831, 0.2548, 0.7059], ["O", 0.8836, 0.9357, 0.3184], ["O", 0.229, 0.8448, 0.9129], ["Ba", 0.3549, 0.8559, 0.3305], ["O", 0.5629, 0.9368, 0.3753], ["O", 0.2121, 0.1161, 0.8809], ["La", 0.5699, 0.0753, 0.1956], ["O", 0.4648, 0.8422, 0.6778], ["O", 0.2363, 0.0197, 0.6343], ["O", 0.7666, 0.4463, 0.7016], ["La", 0.1536, 0.9962, 0.0193], ["O", 0.6195, 0.4529, 0.4679], ["O", 0.0435, 0.4771, 0.0741], ["O", 0.4561, 0.569, 0.7412], ["O", 0.8192, 0.7072, 0.1568], ["La", 0.3719, 0.2085, 0.9483], ["O", 0.9675, 0.6129, 0.6177], ["La", 0.1202, 0.0006, 0.4865], ["O", 0.905, 0.222, 0.0133], ["O", 0.7786, 0.4785, 0.9913], ["O", 0.1065, 0.1584, 0.1164], ["O", 0.4344, 0.1169, 0.7859], ["La", 0.3401, 0.9478, 0.7882], ["La", 0.5913, 0.8152, 0.5346], ["O", 0.6423, 0.4752, 0.2168], ["La", 0.7802, 0.5544, 0.5442], ["O", 0.641, 0.2395, 0.1427], ["La", 0.6305, 0.0539, 0.7481], ["La", 0.4825, 0.1246, 0.459], ["O", 0.0909, 0.2958, 0.6055], ["La", 0.7243, 0.8346, 0.2726], ["O", 0.2046, 0.5315, 0.528], ["La", 0.0582, 0.6345, 0.4513], ["La", 0.0731, 0.3149, 0.9781], ["O", 0.5347, 0.7375, 0.1937], ["O", 0.7866, 0.9455, 0.8222], ["La", 0.7092, 0.3216, 0.3448], ["O", 0.0584, 0.6343, 0.2546], ["O", 0.7202, 0.9362, 0.602], ["O", 0.1856, 0.3614, 0.3269], ["O", 0.389, 0.1082, 0.1118], ["O", 0.3853, 0.5026, 0.2747], ["La", 0.2522, 0.2036, 0.6885], ["O", 0.4753, 0.8653, 0.9106], ["O", 0.6231, 0.1508, 0.5856], ["O", 0.9556, 0.9818, 0.5842], ["La", 0.2067, 0.5079, 0.1773], ["La", 0.7976, 0.0582, 0.4787], ["Ba", 0.3153, 0.6898, 0.6256], ["O", 0.3832, 0.2711, 0.5615], ["La", 0.6558, 0.6135, 0.0729], ["O", 0.9869, 0.9198, 0.0704], ["O", 0.7008, 0.6971, 0.4164], ["La", 0.5641, 0.7177, 0.8067]]}, "run_times": ["r²SCAN and HSE06 on the channel's crystal in our DFT code (8 atoms): 8 s on 16 vCPUs (Intel Xeon).", "melt, quench and vibrations of the glass with PET-MAD, 6 runs (93 atoms): 1,016 to 1,353 s each on 4 vCPUs (AMD EPYC).", "r²SCAN relaxation of the glass in our DFT code, 6 runs (93 atoms): 208 to 926 s each on 16 vCPUs (Intel Xeon).", "levels of the glass in our DFT code, once with HSE06 and twice with dielectric-dependent PBE0, 6 runs (93 atoms): 450 to 1,566 s each on 16 vCPUs (Intel Xeon).", "melt and quench of the insulator on the channel with PET-MAD, 10 runs (261 atoms): 1,028 to 2,006 s each on 16 vCPUs (AMD EPYC).", "r²SCAN relaxation of the stack in our DFT code, 10 runs (357 atoms): 230 to 649 s each on 16 vCPUs (Intel Xeon)."]}